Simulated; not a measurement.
{"formula": "BaTiO3", "space_group": "C222_1", "property": "point defect", "of": {"defect": "interstitial Ba"}, "method": {"name": "HSE06 supercell at one k-point, with the atoms held where r²SCAN left them after a search in PBEsol, and corrected for its size", "program": "VASP 6.6.1, with our DFT code for the band gap and the permittivities, and pydefect 0.10.1 for the correction"}, "notes": ["Only its likeliest places were calculated, so a lower one may have been missed. Only the nearest neighbours are listed, so longer bonds may be left out.", "In such a compound of Ti, HSE06's gap may be too wide as well as too narrow, and the levels' depths err with it.", "The remaining notes are on the crystal's structure and ground state.", "The crystal lies 6 meV per atom above another structure of this formula, a measured one (COD 9016624) in space group R3m.", "A real form can lie above another if it is made at high pressure or temperature. DFT can also misrank two forms, as r²SCAN puts rutile above anatase, and hcp Co above bcc.", "The gap in r²SCAN is typically 20 to 30% too narrow, by our tests."], "caution": "Some of these results are doubtful; see the notes after them.", "values": {"host_band_gap_eV": 3.6, "stable_charges": null, "transition_levels": [{"charges": "+2/+1", "above_valence_band_eV": 3.18, "below_conduction_band_eV": 0.42}, {"charges": "+1/0", "above_valence_band_eV": null, "below_conduction_band_eV": null}]}, "structure": {"cell": {"a": 5.764, "b": 9.914, "c": 13.987}, "sites": [["Ba", "4b", 0, 0.0009, 0.25], ["Ba", "8c", 0.0146, 0.3343, 0.0966], ["Ti", "4a", 0.0271, 0, 0], ["Ti", "8c", 0.0237, 0.3314, 0.8461], ["O", "4b", 0, 0.5208, 0.25], ["O", "8c", 0.0004, 0.1644, 0.9196], ["O", "8c", 0.2244, 0.2557, 0.7532], ["O", "8c", 0.2473, 0.0822, 0.0806], ["O", "8c", 0.2489, 0.0844, 0.4191]], "relaxed_in": "r²SCAN", "starting_structure": "a calculated one from the Materials Project"}, "ground_state": {"method": "r²SCAN", "program": "our DFT code", "energy_above_hull_meV_per_atom": 6, "magnetic_order": "none"}, "notes_on_the_results": {"notes": ["Charges from +2 to 0 were calculated, in a supercell of 90 atoms whose images lie 9.9 Å apart. There, at one mean-value k-point, away from Γ, VASP relaxed six defect structures with PBEsol, and then, with r²SCAN, the best at each charge that the defect held. A relaxation stops, often at its first step in the second functional, once it is predicted to gain under 4 meV more in the first or 8 meV in the second, and that gain is counted. One that runs out of steps may have up to 50 meV left. The size correction (after Kumagai and Oba) uses a static permittivity taken as 29 to over 200 by axis. In our DFT code's perturbation theory with r²SCAN a polar vibration is too near zero in frequency to fix the permittivity, and that vibration is taken as real and very soft.", "VASP then ran HSE06 on two of the defect's structures and on the perfect cell, with the atoms held. Those are the states that were stable in r²SCAN or might become so, and the hybrid hasn't tested any other charge. The valence-band top is the perfect cell's highest level, moved by r²SCAN's step from its k-point to the true top, and the gap of 3.6 eV is HSE06's by our DFT code.", "The study in r²SCAN has these doubts. A separate search, for the crystal's doping limits, found this defect lower, with a formation energy at the valence-band top of 0.26 eV at a charge of +3. So which charges are stable isn't settled, nor is any level or energy that this undercuts. The hybrid ran only on its structures, so a level beside a charge of +3 isn't settled here either.", "As the Fermi level rises through the gap, the defect's charge seems to go from +2 to +1, then 0. (+2/+1) lies 3.18 eV above the valence-band top and 0.42 eV below the conduction-band bottom. (+1/0) isn't settled: at a charge of 0, a further electron may well be held like the one before it, but this method can't show by how much. It isn't known whether the defect can turn negative.", "Counting from the valence-band top, the study from r²SCAN's energies, in the same gap, has (+2/+1) at 3.13 eV; (+1/0) not settled. That study's energy at a charge of +1 isn't plain r²SCAN's, whose self-interaction tends to spread a carrier. The trapped electron's energy is taken from its orbital, as calculated in the same structure without that carrier.", "At a charge of +2, it has 4 O at 2.26 to 2.74 Å, and one O atom has moved 0.9 Å away from it. At a charge of +1, with one unpaired electron and 86% of the atoms' spin on two Ti, it has 3 O at 2.26 to 2.56 Å, and one O atom has moved 0.9 Å away from it.", "With self-interaction taken out, the study in r²SCAN traps an electron 0.47 eV from the conduction-band bottom, at a charge of +1. Methods can differ by half an eV or more on such a carrier, even on one structure."], "on_the_method": {"known_error": "This sort of defect wasn't checked systematically, but donors' levels deeper than 0.1 eV were 0.3 eV from measured ones on average, and anion vacancies' 0.5 eV."}}, "run_times": {"this_property": ["Our DFT code, r²SCAN single point (30 atoms, 24 k-points): 22 s on 4 vCPUs (AMD EPYC).", "Our DFT code, HSE06 single point (30 atoms, 32 k-points): 3.1 min on 16 vCPUs (AMD EPYC).", "Our DFT code, r²SCAN single point with band energies (30 atoms, 75 k-points, bands at 4 k-points): 14 s on 16 vCPUs (AMD EPYC).", "Our DFT code, r²SCAN DFPT Γ-point phonons, permittivity and Born charges with their ground state (30 atoms, 48 k-points, further k-points of its own for the field's response): 2.5 min on 16 vCPUs (AMD EPYC).", "Our DFT code, r²SCAN DFPT Γ-point phonons with their ground state (30 atoms, 192 k-points): 8.7 min on 16 vCPUs (AMD EPYC).", "pydefect, finite-size charge corrections, 13 runs: 3 to 11 s each on 4 vCPUs, summing to 72 s.", "Its runs, timed or not, include those on the perfect crystal, and the semilocal search for the defect's structures."]}}